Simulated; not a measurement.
{"formula": "Y2Ru", "space_group": "P-62m", "property": "plasma frequency and Fermi velocity", "method": {"name": "r²SCAN", "program": "The DFT code and BoltzTraP2 26.3.1", "known_error": "In our tests on 28 metals, its plasma frequencies missed the measured ones by 13% in the median and were mostly too high, most of all in the magnets Fe and FeSn, at 1.7 and 2.6 times the measured."}, "notes": ["BoltzTraP2 interpolated the bands from 228 irreducible k-points. The sums over the Fermi surface are at 300 K, without spin–orbit coupling. The plasma frequency is Drude's, unscreened. All electrons are taken to have one mean free path λ, which isn't calculated. Correlations that make electrons heavier are left out."], "caution": "Some of these results are doubtful; see the notes after them.", "values": {"plasma_frequency_eV": 1.4, "rms_fermi_velocity_1e5_m_per_s": 2.71, "resistivity_times_mean_free_path_1e-16_ohm_m2": 72.6, "lowest_plasma_frequency_eV": 1.25, "highest_plasma_frequency_eV": 1.46, "resistivity_times_mean_free_path_along_best_axis_1e-16_ohm_m2": 66.9, "resistivity_times_mean_free_path_along_worst_axis_1e-16_ohm_m2": 87.3}, "structure": {"cell": {"a": 7.645, "c": 4.24}, "sites": [["Y", "3f", 0.4128, 0, 0], ["Y", "3g", 0.7431, 0, 0.5], ["Ru", "1a", 0, 0, 0], ["Ru", "2d", "1/3", "2/3", 0.5]], "relaxed_in": "r²SCAN", "starting_structure": "a calculated one from the Alexandria database"}, "ground_state": {"method": "r²SCAN", "program": "dft", "energy_above_hull_meV_per_atom": 61, "magnetic_order": "none"}, "notes_on_the_results": {"notes": ["The plasma frequency is 1.46 eV in the ab plane and 1.25 along c, with a root mean square of 1.40. On their own k-mesh, these sums have 0.24 states per eV and atom at the Fermi level.", "The resistivity times λ is 66.9 × 10⁻¹⁶ Ω m² in the ab plane and 87.3 along c, with a harmonic mean of 72.6.", "In this method it has few carriers, whose number rests on a slight overlap of the bands, so these figures are only rough.", "The remaining notes are on the crystal's structure and ground state.", "Another structure of this formula, one from Alexandria in space group I4/mcm, lies 30 meV per atom below the crystal."]}, "run_times": {"this_property": ["r²SCAN single point with band energies (9 atoms, 225 k-points, bands at 42 k-points): 37 s on 4 vCPUs (Intel Xeon).", "r²SCAN single point with band energies, 4 runs (9 atoms, 225 k-points): from 10 s (bands at 108 k-points) to 26 s (bands at 320 k-points) on 16 vCPUs, summing to 84 s.", "BoltzTraP2, band interpolation and Boltzmann transport, 3 runs (9 atoms, 6 bands): from 3 s (42 irreducible k-points) to 3 s (228 irreducible k-points) on 4 vCPUs (AMD EPYC), summing to 9 s.", "Together these used 25 vCPU-minutes."]}}